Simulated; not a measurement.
{"material": "amorphous NbYO₄ on 4H-SiC", "family": "amorphous insulators on GaN and silicon carbide", "design": {"channel": "4H-SiC", "host": "Y", "guest": "Nb", "share": 0.5, "nitrogen": 0}, "what": "one periodic stack of amorphous NbYO₄ and 4H-SiC(0001), with two interfaces", "formula": "Nb15Y15C120H24O72Si120", "method": "Quenched from the melt with the learned potential PET-MAD, and partly relaxed in r²SCAN with the channel's inner planes held. The barriers use this stack's line-up, HSE06 edges for the channel, and dielectric-dependent PBE0 edges for the vibrating glass. The channel is two mirrored halves, whose backs are capped with hydrogen and face each other across a gap.", "check_against_measurements": {"summary": "Barriers for holes were compared with 18 photoemission values from three groups, mostly of simple oxides on GaN. A change of insulator within one group's values was 0.63 eV off, against 1.03 eV for predicting no change, but among the metal oxides alone it was hardly better than predicting no change. Barriers for electrons failed the same check (1.6 eV off, no better than no change), and oxynitrides, the interface's own dipole and the other properties are unchecked.", "properties": {"barrier for holes": {"bar": "missed, with an error in a change of 0.63 eV, where 0.5 was allowed and predicting no change gives 1.03", "least_change_taken_as_resolved": "0.65 eV"}}, "failed": {"barrier for electrons": "an error in a change of 1.63 eV, against a bar of 0.50 and 1.60 for predicting no change"}}, "known_limit": "Against 12 measured cases on GaN and SiC, ten of this method's conduction edges were within about 0.8 eV, as often high as low. MgO's was about 3 eV too low, and that of an oxide of Al and Ti 1.5 eV too high. So a change in the barrier for electrons between insulators was no better than predicting none.", "caveats": ["By our own rule, a cell is partly crystallised if its cations' strongest Bragg peak is over half a perfect crystal's. Glassy ones have 0.15 to 0.4 of it, and some lie between.", "The hybrid's gaps of these glasses can miss those of real films by about 2 eV either way. Silica's is 9.9 eV against a measured 8.9 (Afanas'ev and Stesmans, 2000), and MgO's barriers on GaN are 2.3 eV for holes and 0.1 for electrons, against a measured 1.2 and 2.8 (Supardan and colleagues, 2019)."], "quench_ps": 13.8, "partly_crystallised": false, "strongest_bragg_peak_of_the_cations": 0.259, "barriers_ev": {"electrons": -0.817, "holes": 3.14}, "r2scan_gap_at_one_k_point_ev": 1.235, "largest_force_left_ev_angstrom": 0.302, "structure_from_learned_potential": {"lattice_angstrom": [[9.228, 5.328, 0.0], [-9.228, 5.328, 0.0], [0.0, 0.0, 46.717]], "sites_fractional": [["Si", 0.0035, 0.5116, 0.5869], ["Si", 0.1765, 0.8386, 0.5848], ["Si", 0.9994, 0.998, 0.5878], ["Si", 0.1669, 0.3301, 0.5878], ["Si", 0.3318, 0.6666, 0.5858], ["Si", 0.337, 0.1705, 0.5861], ["Si", 0.5003, 0.5051, 0.5883], ["Si", 0.6639, 0.835, 0.5867], ["Si", 0.5024, 0.0027, 0.585], ["Si", 0.672, 0.3357, 0.5858], ["Si", 0.8274, 0.6645, 0.5866], ["Si", 0.8354, 0.1704, 0.5864], ["C", 0.1689, 0.6702, 0.5719], ["C", 0.338, 0.0063, 0.5719], ["C", 0.166, 0.1642, 0.5735], ["C", 0.332, 0.4976, 0.5737], ["C", 0.4995, 0.8345, 0.5724], ["C", 0.5034, 0.3382, 0.5739], ["C", 0.6644, 0.669, 0.5731], ["C", 0.8347, 0.0015, 0.574], ["C", 0.6697, 0.1685, 0.5725], ["C", 0.8343, 0.5028, 0.5724], ["C", 0.0012, 0.8328, 0.5742], ["C", 0.0031, 0.3388, 0.5745], ["Si", 0.1667, 0.6669, 0.5322], ["Si", 0.3341, 0.0012, 0.5321], ["Si", 0.1662, 0.166, 0.533], ["Si", 0.333, 0.4991, 0.5332], ["Si", 0.5, 0.8334, 0.5325], ["Si", 0.5006, 0.3346, 0.5331], ["Si", 0.6657, 0.6667, 0.5329], ["Si", 0.8336, 0.0001, 0.5331], ["Si", 0.6673, 0.167, 0.5324], ["Si", 0.8335, 0.5006, 0.5326], ["Si", 1.0, 0.8332, 0.5332], ["Si", 0.0009, 0.3347, 0.5334], ["C", 0.1667, 0.5, 0.5193], ["C", 0.3333, 0.8333, 0.5193], ["C", 0.1667, 1.0, 0.5193], ["C", 0.3333, 0.3333, 0.5193], ["C", 0.5, 0.6667, 0.5193], ["C", 0.5, 0.1667, 0.5193], ["C", 0.6667, 0.5, 0.5193], ["C", 0.8333, 0.8333, 0.5193], ["C", 0.6667, 1.0, 0.5193], ["C", 0.8333, 0.3333, 0.5193], ["C", 0.0, 0.6667, 0.5193], ["C", 0.0, 0.1667, 0.5193], ["Si", 0.1667, 0.5, 0.4788], ["Si", 0.3333, 0.8333, 0.4788], ["Si", 0.1667, 1.0, 0.4788], ["Si", 0.3333, 0.3333, 0.4788], ["Si", 0.5, 0.6667, 0.4788], ["Si", 0.5, 0.1667, 0.4788], ["Si", 0.6667, 0.5, 0.4788], ["Si", 0.8333, 0.8333, 0.4788], ["Si", 0.6667, 1.0, 0.4788], ["Si", 0.8333, 0.3333, 0.4788], ["Si", 0.0, 0.6667, 0.4788], ["Si", 0.0, 0.1667, 0.4788], ["C", 0.1667, 0.6667, 0.4653], ["C", 0.3333, 0.0, 0.4653], ["C", 0.1667, 0.1667, 0.4653], ["C", 0.3333, 0.5, 0.4653], ["C", 0.5, 0.8333, 0.4653], ["C", 0.5, 0.3333, 0.4653], ["C", 0.6667, 0.6667, 0.4653], ["C", 0.8333, 0.0, 0.4653], ["C", 0.6667, 0.1667, 0.4653], ["C", 0.8333, 0.5, 0.4653], ["C", 0.0, 0.8333, 0.4653], ["C", 0.0, 0.3333, 0.4653], ["Si", 0.1667, 0.6667, 0.4249], ["Si", 0.3333, 0.0, 0.4249], ["Si", 0.1667, 0.1667, 0.4249], ["Si", 0.3333, 0.5, 0.4249], ["Si", 0.5, 0.8333, 0.4249], ["Si", 0.5, 0.3333, 0.4249], ["Si", 0.6667, 0.6667, 0.4249], ["Si", 0.8333, 0.0, 0.4249], ["Si", 0.6667, 0.1667, 0.4249], ["Si", 0.8333, 0.5, 0.4249], ["Si", 0.0, 0.8333, 0.4249], ["Si", 0.0, 0.3333, 0.4249], ["C", 1.0, 0.5, 0.4116], ["C", 0.1667, 0.8333, 0.4116], ["C", 0.0, 0.0, 0.4116], ["C", 0.1667, 0.3333, 0.4116], ["C", 0.3333, 0.6667, 0.4116], ["C", 0.3333, 0.1667, 0.4116], ["C", 0.5, 0.5, 0.4116], ["C", 0.6667, 0.8333, 0.4116], ["C", 0.5, 1.0, 0.4116], ["C", 0.6667, 0.3333, 0.4116], ["C", 0.8333, 0.6667, 0.4116], ["C", 0.8333, 0.1667, 0.4116], ["Si", 1.0, 0.5, 0.371], ["Si", 0.1667, 0.8333, 0.371], ["Si", 0.0, 0.0, 0.371], ["Si", 0.1667, 0.3333, 0.371], ["Si", 0.3333, 0.6667, 0.371], ["Si", 0.3333, 0.1667, 0.371], ["Si", 0.5, 0.5, 0.371], ["Si", 0.6667, 0.8333, 0.371], ["Si", 0.5, 1.0, 0.371], ["Si", 0.6667, 0.3333, 0.371], ["Si", 0.8333, 0.6667, 0.371], ["Si", 0.8333, 0.1667, 0.371], ["C", 0.1667, 0.6667, 0.3575], ["C", 0.3333, 0.0, 0.3575], ["C", 0.1667, 0.1667, 0.3575], ["C", 0.3333, 0.5, 0.3575], ["C", 0.5, 0.8333, 0.3575], ["C", 0.5, 0.3333, 0.3575], ["C", 0.6667, 0.6667, 0.3575], ["C", 0.8333, 0.0, 0.3575], ["C", 0.6667, 0.1667, 0.3575], ["C", 0.8333, 0.5, 0.3575], ["C", 0.0, 0.8333, 0.3575], ["C", 0.0, 0.3333, 0.3575], ["H", 0.1667, 0.6667, 0.3346], ["H", 0.3333, 0.0, 0.3346], ["H", 0.1667, 0.1667, 0.3346], ["H", 0.3333, 0.5, 0.3346], ["H", 0.5, 0.8333, 0.3346], ["H", 0.5, 0.3333, 0.3346], ["H", 0.6667, 0.6667, 0.3346], ["H", 0.8333, 0.0, 0.3346], ["H", 0.6667, 0.1667, 0.3346], ["H", 0.8333, 0.5, 0.3346], ["H", 0.0, 0.8333, 0.3346], ["H", 0.0, 0.3333, 0.3346], ["Si", 0.999, 0.5009, 0.0018], ["Si", 0.1668, 0.8328, 0.9986], ["Si", 0.0017, 0.0088, 0.9998], ["Si", 0.1656, 0.3369, 0.9999], ["Si", 0.3387, 0.6677, 0.9995], ["Si", 0.3316, 0.1689, 0.9974], ["Si", 0.5004, 0.4998, 0.9996], ["Si", 0.668, 0.8352, 0.9982], ["Si", 0.4992, 0.0009, 0.9985], ["Si", 0.6694, 0.3355, 0.9994], ["Si", 0.8371, 0.6729, 0.0004], ["Si", 0.8305, 0.1665, 0.0007], ["C", 0.1688, 0.6679, 0.013], ["C", 0.3318, 0.0012, 0.0117], ["C", 0.1685, 0.1712, 0.0134], ["C", 0.335, 0.5009, 0.0136], ["C", 0.502, 0.8356, 0.013], ["C", 0.501, 0.3329, 0.0124], ["C", 0.6673, 0.6681, 0.0127], ["C", 0.8326, 0.0015, 0.0134], ["C", 0.6654, 0.1683, 0.0134], ["C", 0.8333, 0.5035, 0.0138], ["C", 0.0032, 0.8388, 0.0129], ["C", 0.9977, 0.3334, 0.0139], ["Si", 0.1675, 0.6674, 0.0536], ["Si", 0.3328, 0.0003, 0.0529], ["Si", 0.1673, 0.1675, 0.0535], ["Si", 0.3339, 0.5001, 0.0537], ["Si", 0.5006, 0.8338, 0.0533], ["Si", 0.4998, 0.3327, 0.0532], ["Si", 0.6665, 0.667, 0.0534], ["Si", 0.8329, 0.0001, 0.0537], ["Si", 0.6661, 0.1668, 0.0537], ["Si", 0.8328, 0.5005, 0.054], ["Si", 0.001, 0.8346, 0.0535], ["Si", 0.9996, 0.3329, 0.0541], ["C", 0.1667, 0.5, 0.0673], ["C", 0.3333, 0.8333, 0.0673], ["C", 0.1667, 1.0, 0.0673], ["C", 0.3333, 0.3333, 0.0673], ["C", 0.5, 0.6667, 0.0673], ["C", 0.5, 0.1667, 0.0673], ["C", 0.6667, 0.5, 0.0673], ["C", 0.8333, 0.8333, 0.0673], ["C", 0.6667, 1.0, 0.0673], ["C", 0.8333, 0.3333, 0.0673], ["C", 0.0, 0.6667, 0.0673], ["C", 0.0, 0.1667, 0.0673], ["Si", 0.1667, 0.5, 0.1078], ["Si", 0.3333, 0.8333, 0.1078], ["Si", 0.1667, 1.0, 0.1078], ["Si", 0.3333, 0.3333, 0.1078], ["Si", 0.5, 0.6667, 0.1078], ["Si", 0.5, 0.1667, 0.1078], ["Si", 0.6667, 0.5, 0.1078], ["Si", 0.8333, 0.8333, 0.1078], ["Si", 0.6667, 1.0, 0.1078], ["Si", 0.8333, 0.3333, 0.1078], ["Si", 0.0, 0.6667, 0.1078], ["Si", 0.0, 0.1667, 0.1078], ["C", 0.1667, 0.6667, 0.1213], ["C", 0.3333, 0.0, 0.1213], ["C", 0.1667, 0.1667, 0.1213], ["C", 0.3333, 0.5, 0.1213], ["C", 0.5, 0.8333, 0.1213], ["C", 0.5, 0.3333, 0.1213], ["C", 0.6667, 0.6667, 0.1213], ["C", 0.8333, 0.0, 0.1213], ["C", 0.6667, 0.1667, 0.1213], ["C", 0.8333, 0.5, 0.1213], ["C", 0.0, 0.8333, 0.1213], ["C", 0.0, 0.3333, 0.1213], ["Si", 0.1667, 0.6667, 0.1617], ["Si", 0.3333, 0.0, 0.1617], ["Si", 0.1667, 0.1667, 0.1617], ["Si", 0.3333, 0.5, 0.1617], ["Si", 0.5, 0.8333, 0.1617], ["Si", 0.5, 0.3333, 0.1617], ["Si", 0.6667, 0.6667, 0.1617], ["Si", 0.8333, 0.0, 0.1617], ["Si", 0.6667, 0.1667, 0.1617], ["Si", 0.8333, 0.5, 0.1617], ["Si", 0.0, 0.8333, 0.1617], ["Si", 0.0, 0.3333, 0.1617], ["C", 1.0, 0.5, 0.175], ["C", 0.1667, 0.8333, 0.175], ["C", 0.0, 0.0, 0.175], ["C", 0.1667, 0.3333, 0.175], ["C", 0.3333, 0.6667, 0.175], ["C", 0.3333, 0.1667, 0.175], ["C", 0.5, 0.5, 0.175], ["C", 0.6667, 0.8333, 0.175], ["C", 0.5, 1.0, 0.175], ["C", 0.6667, 0.3333, 0.175], ["C", 0.8333, 0.6667, 0.175], ["C", 0.8333, 0.1667, 0.175], ["Si", 1.0, 0.5, 0.2156], ["Si", 0.1667, 0.8333, 0.2156], ["Si", 0.0, 0.0, 0.2156], ["Si", 0.1667, 0.3333, 0.2156], ["Si", 0.3333, 0.6667, 0.2156], ["Si", 0.3333, 0.1667, 0.2156], ["Si", 0.5, 0.5, 0.2156], ["Si", 0.6667, 0.8333, 0.2156], ["Si", 0.5, 1.0, 0.2156], ["Si", 0.6667, 0.3333, 0.2156], ["Si", 0.8333, 0.6667, 0.2156], ["Si", 0.8333, 0.1667, 0.2156], ["C", 0.1667, 0.6667, 0.2291], ["C", 0.3333, 0.0, 0.2291], ["C", 0.1667, 0.1667, 0.2291], ["C", 0.3333, 0.5, 0.2291], ["C", 0.5, 0.8333, 0.2291], ["C", 0.5, 0.3333, 0.2291], ["C", 0.6667, 0.6667, 0.2291], ["C", 0.8333, 0.0, 0.2291], ["C", 0.6667, 0.1667, 0.2291], ["C", 0.8333, 0.5, 0.2291], ["C", 0.0, 0.8333, 0.2291], ["C", 0.0, 0.3333, 0.2291], ["H", 0.1667, 0.6667, 0.252], ["H", 0.3333, 0.0, 0.252], ["H", 0.1667, 0.1667, 0.252], ["H", 0.3333, 0.5, 0.252], ["H", 0.5, 0.8333, 0.252], ["H", 0.5, 0.3333, 0.252], ["H", 0.6667, 0.6667, 0.252], ["H", 0.8333, 0.0, 0.252], ["H", 0.6667, 0.1667, 0.252], ["H", 0.8333, 0.5, 0.252], ["H", 0.0, 0.8333, 0.252], ["H", 0.0, 0.3333, 0.252], ["O", 0.882, 0.7067, 0.7895], ["Y", 0.2007, 0.8923, 0.811], ["Nb", 0.2555, 0.6072, 0.8293], ["O", 0.6936, 0.35, 0.9638], ["O", 0.1273, 0.3359, 0.7371], ["O", 0.6558, 0.8395, 0.6218], ["Y", 0.3094, 0.3382, 0.9378], ["O", 0.583, 0.6506, 0.7367], ["O", 0.422, 0.6476, 0.853], ["Y", 0.012, 0.8732, 0.939], ["O", 0.4984, 0.9099, 0.7341], ["O", 0.0028, 0.5359, 0.6214], ["O", 0.3441, 0.178, 0.6218], ["O", 0.9874, 0.2985, 0.7874], ["Y", 0.3653, 0.3426, 0.8025], ["O", 0.6653, 0.7458, 0.7909], ["O", 0.288, 0.8189, 0.8464], ["O", 0.0097, 0.8386, 0.8393], ["Y", 0.0088, 0.7802, 0.6445], ["O", 0.7391, 0.4139, 0.6794], ["Nb", 0.1892, 0.1763, 0.6514], ["O", 0.1345, 0.9242, 0.8952], ["Nb", 0.2856, 0.8903, 0.8843], ["O", 0.8057, 0.1757, 0.6854], ["O", 0.5006, 0.4908, 0.9643], ["O", 0.8422, 0.5388, 0.8565], ["O", 0.245, 0.2419, 0.893], ["O", 0.9881, 0.7121, 0.6884], ["Nb", 0.0319, 0.7871, 0.7243], ["Y", 0.6896, 0.8783, 0.7244], ["O", 0.3716, 0.0067, 0.7792], ["O", 0.0791, 0.6693, 0.8883], ["O", 0.9947, 0.9907, 0.6239], ["O", 0.2872, 0.5017, 0.8003], ["O", 0.4904, 0.147, 0.6702], ["O", 0.1538, 0.8154, 0.9628], ["O", 0.3361, 0.3206, 0.6707], ["O", 0.675, 0.8409, 0.9635], ["O", 0.5021, 0.5132, 0.6237], ["O", 0.8033, 0.4473, 0.9137], ["Nb", 0.999, 0.266, 0.7042], ["Nb", 0.9375, 0.7151, 0.8731], ["O", 0.325, 0.1788, 0.9626], ["Nb", 0.5739, 0.6693, 0.8772], ["O", 0.5619, 0.4429, 0.7787], ["Nb", 0.8497, 0.3303, 0.9394], ["Y", 0.4754, 0.6941, 0.6514], ["O", 0.0682, 0.4137, 0.6792], ["O", 0.1953, 0.1841, 0.7747], ["O", 0.762, 0.5179, 0.7355], ["Y", 0.6312, 0.9684, 0.9348], ["O", 0.9906, 0.494, 0.9666], ["Y", 0.6854, 0.5348, 0.9362], ["Nb", 0.3491, 0.2152, 0.8655], ["O", 0.8191, 0.17, 0.9651], ["Y", 0.8126, 0.0079, 0.6524], ["O", 0.6849, 0.3363, 0.6207], ["Nb", 0.8332, 0.8128, 0.8134], ["Nb", 0.0124, 0.1593, 0.7703], ["O", 0.0284, 0.1307, 0.6778], ["Y", 0.1079, 0.5018, 0.7644], ["O", 0.9059, 0.3643, 0.7301], ["Nb", 0.7391, 0.3583, 0.7173], ["O", 0.3296, 0.664, 0.6198], ["O", 0.9239, 0.0044, 0.7997], ["O", 0.4251, 0.0929, 0.8785], ["O", 0.1637, 0.2983, 0.6227], ["O", 0.3413, 0.6631, 0.9647], ["O", 0.5149, 0.5203, 0.9043], ["O", 0.0021, 0.0202, 0.9651], ["Y", 0.8737, 0.3593, 0.6497], ["O", 0.8345, 0.7298, 0.9049], ["O", 0.0354, 0.4207, 0.9178], ["O", 0.2013, 0.8518, 0.6196], ["O", 0.3812, 0.8366, 0.6693], ["O", 0.5042, 0.004, 0.9641], ["O", 0.1815, 0.6785, 0.7995], ["O", 0.0999, 0.4671, 0.8471], ["O", 0.5611, 0.2086, 0.7322], ["Y", 0.176, 0.6403, 0.9384], ["O", 0.1617, 0.3457, 0.9653], ["O", 0.1923, 0.9995, 0.6626], ["O", 0.4604, 0.3883, 0.8471], ["O", 0.7355, 0.7339, 0.8502], ["O", 0.8914, 0.0828, 0.737], ["O", 0.2618, 0.1216, 0.8309], ["O", 0.6144, 0.8288, 0.8961], ["O", 0.3608, 0.8303, 0.9118], ["O", 0.4994, 0.0077, 0.6198], ["Nb", 0.4128, 0.0165, 0.7412], ["O", 0.8774, 0.8109, 0.7369], ["O", 0.0722, 0.6681, 0.745], ["Y", 0.9233, 0.4088, 0.8785], ["Y", 0.5435, 0.3588, 0.6504], ["O", 0.8476, 0.6848, 0.965], ["O", 0.2282, 0.9544, 0.7238], ["O", 0.8164, 0.6622, 0.6212], ["Nb", 0.6896, 0.6169, 0.7625], ["Nb", 0.371, 0.9803, 0.6512], ["O", 0.8359, 0.175, 0.6217], ["O", 0.7749, 0.1897, 0.9097], ["O", 0.6687, 0.8347, 0.6802]]}, "structure_after_r2scan": {"lattice_angstrom": [[9.228, 5.328, 0.0], [-9.228, 5.328, 0.0], [0.0, 0.0, 46.717]], "sites_fractional": [["Si", 0.0034, 0.5112, 0.5867], ["Si", 0.1775, 0.8384, 0.5852], ["Si", 0.9987, 0.9977, 0.588], ["Si", 0.1664, 0.3296, 0.588], ["Si", 0.3312, 0.6661, 0.5862], ["Si", 0.3365, 0.1694, 0.5867], ["Si", 0.4998, 0.5043, 0.5882], ["Si", 0.6629, 0.8337, 0.5866], ["Si", 0.5021, 0.0025, 0.5857], ["Si", 0.6717, 0.3352, 0.5861], ["Si", 0.8264, 0.6632, 0.5869], ["Si", 0.8351, 0.1701, 0.5871], ["C", 0.1693, 0.6701, 0.5721], ["C", 0.3382, 0.0061, 0.5723], ["C", 0.1661, 0.1639, 0.574], ["C", 0.3316, 0.4975, 0.574], ["C", 0.4989, 0.8344, 0.5729], ["C", 0.5027, 0.3372, 0.5744], ["C", 0.6642, 0.6684, 0.5732], ["C", 0.834, 0.0012, 0.5744], ["C", 0.6692, 0.1678, 0.573], ["C", 0.8337, 0.502, 0.5725], ["C", 0.0014, 0.8323, 0.5748], ["C", 0.0027, 0.3381, 0.5749], ["Si", 0.1669, 0.667, 0.5323], ["Si", 0.3343, 0.0012, 0.5323], ["Si", 0.1664, 0.1658, 0.5331], ["Si", 0.3329, 0.499, 0.5332], ["Si", 0.4997, 0.8334, 0.5326], ["Si", 0.5005, 0.3343, 0.5332], ["Si", 0.6657, 0.6665, 0.5329], ["Si", 0.8335, 0.0001, 0.5332], ["Si", 0.6672, 0.1667, 0.5326], ["Si", 0.8333, 0.5004, 0.5326], ["Si", 0.0001, 0.8329, 0.5333], ["Si", 0.0007, 0.3345, 0.5334], ["C", 0.1667, 0.5, 0.5193], ["C", 0.3333, 0.8333, 0.5193], ["C", 0.1667, 1.0, 0.5193], ["C", 0.3333, 0.3333, 0.5193], ["C", 0.5, 0.6667, 0.5193], ["C", 0.5, 0.1667, 0.5193], ["C", 0.6667, 0.5, 0.5193], ["C", 0.8333, 0.8333, 0.5193], ["C", 0.6667, 1.0, 0.5193], ["C", 0.8333, 0.3333, 0.5193], ["C", 0.0, 0.6667, 0.5193], ["C", 0.0, 0.1667, 0.5193], ["Si", 0.1667, 0.5, 0.4788], ["Si", 0.3333, 0.8333, 0.4788], ["Si", 0.1667, 1.0, 0.4788], ["Si", 0.3333, 0.3333, 0.4788], ["Si", 0.5, 0.6667, 0.4788], ["Si", 0.5, 0.1667, 0.4788], ["Si", 0.6667, 0.5, 0.4788], ["Si", 0.8333, 0.8333, 0.4788], ["Si", 0.6667, 1.0, 0.4788], ["Si", 0.8333, 0.3333, 0.4788], ["Si", 0.0, 0.6667, 0.4788], ["Si", 0.0, 0.1667, 0.4788], ["C", 0.1667, 0.6667, 0.4653], ["C", 0.3333, 0.0, 0.4653], ["C", 0.1667, 0.1667, 0.4653], ["C", 0.3333, 0.5, 0.4653], ["C", 0.5, 0.8333, 0.4653], ["C", 0.5, 0.3333, 0.4653], ["C", 0.6667, 0.6667, 0.4653], ["C", 0.8333, 0.0, 0.4653], ["C", 0.6667, 0.1667, 0.4653], ["C", 0.8333, 0.5, 0.4653], ["C", 0.0, 0.8333, 0.4653], ["C", 0.0, 0.3333, 0.4653], ["Si", 0.1667, 0.6667, 0.4249], ["Si", 0.3333, 0.0, 0.4249], ["Si", 0.1667, 0.1667, 0.4249], ["Si", 0.3333, 0.5, 0.4249], ["Si", 0.5, 0.8333, 0.4249], ["Si", 0.5, 0.3333, 0.4249], ["Si", 0.6667, 0.6667, 0.4249], ["Si", 0.8333, 0.0, 0.4249], ["Si", 0.6667, 0.1667, 0.4249], ["Si", 0.8333, 0.5, 0.4249], ["Si", 0.0, 0.8333, 0.4249], ["Si", 0.0, 0.3333, 0.4249], ["C", 1.0, 0.5, 0.4116], ["C", 0.1667, 0.8333, 0.4116], ["C", 0.0, 0.0, 0.4116], ["C", 0.1667, 0.3333, 0.4116], ["C", 0.3333, 0.6667, 0.4116], ["C", 0.3333, 0.1667, 0.4116], ["C", 0.5, 0.5, 0.4116], ["C", 0.6667, 0.8333, 0.4116], ["C", 0.5, 1.0, 0.4116], ["C", 0.6667, 0.3333, 0.4116], ["C", 0.8333, 0.6667, 0.4116], ["C", 0.8333, 0.1667, 0.4116], ["Si", 1.0, 0.5, 0.371], ["Si", 0.1667, 0.8333, 0.371], ["Si", 0.0, 0.0, 0.371], ["Si", 0.1667, 0.3333, 0.371], ["Si", 0.3333, 0.6667, 0.371], ["Si", 0.3333, 0.1667, 0.371], ["Si", 0.5, 0.5, 0.371], ["Si", 0.6667, 0.8333, 0.371], ["Si", 0.5, 1.0, 0.371], ["Si", 0.6667, 0.3333, 0.371], ["Si", 0.8333, 0.6667, 0.371], ["Si", 0.8333, 0.1667, 0.371], ["C", 0.1667, 0.6667, 0.3575], ["C", 0.3333, 0.0, 0.3575], ["C", 0.1667, 0.1667, 0.3575], ["C", 0.3333, 0.5, 0.3575], ["C", 0.5, 0.8333, 0.3575], ["C", 0.5, 0.3333, 0.3575], ["C", 0.6667, 0.6667, 0.3575], ["C", 0.8333, 0.0, 0.3575], ["C", 0.6667, 0.1667, 0.3575], ["C", 0.8333, 0.5, 0.3575], ["C", 0.0, 0.8333, 0.3575], ["C", 0.0, 0.3333, 0.3575], ["H", 0.1667, 0.6667, 0.3346], ["H", 0.3333, 0.0, 0.3346], ["H", 0.1667, 0.1667, 0.3346], ["H", 0.3333, 0.5, 0.3346], ["H", 0.5, 0.8333, 0.3346], ["H", 0.5, 0.3333, 0.3346], ["H", 0.6667, 0.6667, 0.3346], ["H", 0.8333, 0.0, 0.3346], ["H", 0.6667, 0.1667, 0.3346], ["H", 0.8333, 0.5, 0.3346], ["H", 0.0, 0.8333, 0.3346], ["H", 0.0, 0.3333, 0.3346], ["Si", 0.9959, 0.4967, 0.002], ["Si", 0.1644, 0.8286, 0.9983], ["Si", 0.001, 0.0049, 0.9997], ["Si", 0.1647, 0.3358, 0.0003], ["Si", 0.3372, 0.6669, 0.9992], ["Si", 0.3307, 0.1651, 0.9984], ["Si", 0.4982, 0.4969, 0.9997], ["Si", 0.6664, 0.8331, 0.9985], ["Si", 0.4989, 0.9998, 0.999], ["Si", 0.6673, 0.3328, 0.0006], ["Si", 0.8343, 0.6694, 0.0001], ["Si", 0.8304, 0.1639, 0.0021], ["C", 0.1666, 0.6645, 0.0126], ["C", 0.33, 0.9974, 0.0118], ["C", 0.1671, 0.1691, 0.0133], ["C", 0.3342, 0.5004, 0.0134], ["C", 0.5007, 0.834, 0.013], ["C", 0.4993, 0.3307, 0.0128], ["C", 0.6656, 0.6658, 0.0125], ["C", 0.8324, 0.9984, 0.0134], ["C", 0.6645, 0.1661, 0.0139], ["C", 0.832, 0.5017, 0.0139], ["C", 0.0014, 0.8353, 0.0126], ["C", 0.9974, 0.3316, 0.0144], ["Si", 0.1671, 0.6667, 0.0535], ["Si", 0.3322, 0.9992, 0.053], ["Si", 0.1669, 0.1671, 0.0535], ["Si", 0.3339, 0.5002, 0.0537], ["Si", 0.5002, 0.8333, 0.0534], ["Si", 0.4996, 0.3325, 0.0535], ["Si", 0.6661, 0.6665, 0.0534], ["Si", 0.8329, 0.9993, 0.0538], ["Si", 0.6657, 0.1663, 0.054], ["Si", 0.8328, 0.5004, 0.0541], ["Si", 0.0007, 0.8339, 0.0534], ["Si", 0.9997, 0.3328, 0.0544], ["C", 0.1667, 0.5, 0.0673], ["C", 0.3333, 0.8333, 0.0673], ["C", 0.1667, 1.0, 0.0673], ["C", 0.3333, 0.3333, 0.0673], ["C", 0.5, 0.6667, 0.0673], ["C", 0.5, 0.1667, 0.0673], ["C", 0.6667, 0.5, 0.0673], ["C", 0.8333, 0.8333, 0.0673], ["C", 0.6667, 1.0, 0.0673], ["C", 0.8333, 0.3333, 0.0673], ["C", 0.0, 0.6667, 0.0673], ["C", 0.0, 0.1667, 0.0673], ["Si", 0.1667, 0.5, 0.1078], ["Si", 0.3333, 0.8333, 0.1078], ["Si", 0.1667, 1.0, 0.1078], ["Si", 0.3333, 0.3333, 0.1078], ["Si", 0.5, 0.6667, 0.1078], ["Si", 0.5, 0.1667, 0.1078], ["Si", 0.6667, 0.5, 0.1078], ["Si", 0.8333, 0.8333, 0.1078], ["Si", 0.6667, 1.0, 0.1078], ["Si", 0.8333, 0.3333, 0.1078], ["Si", 0.0, 0.6667, 0.1078], ["Si", 0.0, 0.1667, 0.1078], ["C", 0.1667, 0.6667, 0.1213], ["C", 0.3333, 0.0, 0.1213], ["C", 0.1667, 0.1667, 0.1213], ["C", 0.3333, 0.5, 0.1213], ["C", 0.5, 0.8333, 0.1213], ["C", 0.5, 0.3333, 0.1213], ["C", 0.6667, 0.6667, 0.1213], ["C", 0.8333, 0.0, 0.1213], ["C", 0.6667, 0.1667, 0.1213], ["C", 0.8333, 0.5, 0.1213], ["C", 0.0, 0.8333, 0.1213], ["C", 0.0, 0.3333, 0.1213], ["Si", 0.1667, 0.6667, 0.1617], ["Si", 0.3333, 0.0, 0.1617], ["Si", 0.1667, 0.1667, 0.1617], ["Si", 0.3333, 0.5, 0.1617], ["Si", 0.5, 0.8333, 0.1617], ["Si", 0.5, 0.3333, 0.1617], ["Si", 0.6667, 0.6667, 0.1617], ["Si", 0.8333, 0.0, 0.1617], ["Si", 0.6667, 0.1667, 0.1617], ["Si", 0.8333, 0.5, 0.1617], ["Si", 0.0, 0.8333, 0.1617], ["Si", 0.0, 0.3333, 0.1617], ["C", 1.0, 0.5, 0.175], ["C", 0.1667, 0.8333, 0.175], ["C", 0.0, 0.0, 0.175], ["C", 0.1667, 0.3333, 0.175], ["C", 0.3333, 0.6667, 0.175], ["C", 0.3333, 0.1667, 0.175], ["C", 0.5, 0.5, 0.175], ["C", 0.6667, 0.8333, 0.175], ["C", 0.5, 1.0, 0.175], ["C", 0.6667, 0.3333, 0.175], ["C", 0.8333, 0.6667, 0.175], ["C", 0.8333, 0.1667, 0.175], ["Si", 1.0, 0.5, 0.2156], ["Si", 0.1667, 0.8333, 0.2156], ["Si", 0.0, 0.0, 0.2156], ["Si", 0.1667, 0.3333, 0.2156], ["Si", 0.3333, 0.6667, 0.2156], ["Si", 0.3333, 0.1667, 0.2156], ["Si", 0.5, 0.5, 0.2156], ["Si", 0.6667, 0.8333, 0.2156], ["Si", 0.5, 1.0, 0.2156], ["Si", 0.6667, 0.3333, 0.2156], ["Si", 0.8333, 0.6667, 0.2156], ["Si", 0.8333, 0.1667, 0.2156], ["C", 0.1667, 0.6667, 0.2291], ["C", 0.3333, 0.0, 0.2291], ["C", 0.1667, 0.1667, 0.2291], ["C", 0.3333, 0.5, 0.2291], ["C", 0.5, 0.8333, 0.2291], ["C", 0.5, 0.3333, 0.2291], ["C", 0.6667, 0.6667, 0.2291], ["C", 0.8333, 0.0, 0.2291], ["C", 0.6667, 0.1667, 0.2291], ["C", 0.8333, 0.5, 0.2291], ["C", 0.0, 0.8333, 0.2291], ["C", 0.0, 0.3333, 0.2291], ["H", 0.1667, 0.6667, 0.252], ["H", 0.3333, 0.0, 0.252], ["H", 0.1667, 0.1667, 0.252], ["H", 0.3333, 0.5, 0.252], ["H", 0.5, 0.8333, 0.252], ["H", 0.5, 0.3333, 0.252], ["H", 0.6667, 0.6667, 0.252], ["H", 0.8333, 0.0, 0.252], ["H", 0.6667, 0.1667, 0.252], ["H", 0.8333, 0.5, 0.252], ["H", 0.0, 0.8333, 0.252], ["H", 0.0, 0.3333, 0.252], ["O", 0.8034, 0.596, 0.7891], ["Y", 0.1538, 0.8684, 0.8107], ["Nb", 0.1991, 0.5745, 0.8307], ["O", 0.6875, 0.3438, 0.9648], ["O", 0.0884, 0.2959, 0.7411], ["O", 0.6515, 0.8339, 0.622], ["Y", 0.3005, 0.3209, 0.9388], ["O", 0.5546, 0.5746, 0.7277], ["O", 0.3577, 0.6012, 0.8563], ["Y", 0.0064, 0.8623, 0.9381], ["O", 0.4667, 0.8303, 0.7389], ["O", 0.0043, 0.5373, 0.6213], ["O", 0.3424, 0.174, 0.6229], ["O", 0.9361, 0.208, 0.7902], ["Y", 0.3143, 0.3095, 0.8045], ["O", 0.6486, 0.7153, 0.7782], ["O", 0.2544, 0.7952, 0.8444], ["O", 0.9551, 0.7764, 0.8377], ["Y", 0.0086, 0.7787, 0.6434], ["O", 0.7278, 0.395, 0.6793], ["Nb", 0.1792, 0.1714, 0.6517], ["O", 0.136, 0.9239, 0.893], ["Nb", 0.2726, 0.8724, 0.8829], ["O", 0.7744, 0.1615, 0.6844], ["O", 0.4948, 0.4837, 0.9643], ["O", 0.8062, 0.4904, 0.8585], ["O", 0.2188, 0.2148, 0.8954], ["O", 0.9819, 0.6693, 0.6833], ["Nb", 0.0019, 0.7096, 0.7214], ["Y", 0.6632, 0.8113, 0.7273], ["O", 0.3416, 0.9442, 0.7816], ["O", 0.0724, 0.6598, 0.8897], ["O", 0.9941, 0.9907, 0.6244], ["O", 0.2294, 0.4644, 0.802], ["O", 0.4986, 0.1486, 0.6738], ["O", 0.1467, 0.8046, 0.9623], ["O", 0.3281, 0.3119, 0.6711], ["O", 0.6696, 0.836, 0.9636], ["O", 0.4996, 0.5112, 0.6238], ["O", 0.7809, 0.4217, 0.9135], ["Nb", 0.9718, 0.2398, 0.7077], ["Nb", 0.9148, 0.6692, 0.8729], ["O", 0.325, 0.1712, 0.9635], ["Nb", 0.5266, 0.6221, 0.8742], ["O", 0.5008, 0.398, 0.7785], ["Nb", 0.8333, 0.3114, 0.9414], ["Y", 0.473, 0.6833, 0.651], ["O", 0.0445, 0.3953, 0.685], ["O", 0.172, 0.1388, 0.7746], ["O", 0.693, 0.4065, 0.7342], ["Y", 0.592, 0.9298, 0.9339], ["O", 0.9817, 0.4825, 0.9665], ["Y", 0.6758, 0.523, 0.936], ["Nb", 0.3102, 0.1784, 0.8669], ["O", 0.8232, 0.1673, 0.9667], ["Y", 0.7988, 0.998, 0.6526], ["O", 0.6836, 0.3356, 0.6211], ["Nb", 0.774, 0.7303, 0.8074], ["Nb", 0.9825, 0.092, 0.7697], ["O", 0.013, 0.1234, 0.6774], ["Y", 0.0329, 0.4285, 0.7713], ["O", 0.8405, 0.2795, 0.7319], ["Nb", 0.6785, 0.2557, 0.7086], ["O", 0.3277, 0.663, 0.6204], ["O", 0.9159, 0.9231, 0.7946], ["O", 0.413, 0.0757, 0.8761], ["O", 0.1617, 0.2979, 0.6233], ["O", 0.3394, 0.6679, 0.9641], ["O", 0.4951, 0.4892, 0.9034], ["O", 0.0044, 0.0113, 0.9648], ["Y", 0.8767, 0.3657, 0.6494], ["O", 0.8254, 0.7097, 0.9033], ["O", 0.0073, 0.394, 0.917], ["O", 0.2049, 0.8543, 0.6202], ["O", 0.3753, 0.8387, 0.6703], ["O", 0.5058, 0.0047, 0.9646], ["O", 0.1114, 0.6319, 0.8013], ["O", 0.0455, 0.4299, 0.8477], ["O", 0.5136, 0.119, 0.7307], ["Y", 0.163, 0.619, 0.938], ["O", 0.1626, 0.3486, 0.9656], ["O", 0.1922, 0.9985, 0.664], ["O", 0.4148, 0.3534, 0.8482], ["O", 0.6632, 0.6712, 0.8424], ["O", 0.8733, 0.0245, 0.7348], ["O", 0.2144, 0.086, 0.8325], ["O", 0.5876, 0.7856, 0.8933], ["O", 0.3491, 0.816, 0.9113], ["O", 0.4997, 0.0089, 0.621], ["Nb", 0.3773, 0.9354, 0.744], ["O", 0.8463, 0.7261, 0.7349], ["O", 0.0252, 0.5769, 0.7408], ["Y", 0.8644, 0.3394, 0.8799], ["Y", 0.5406, 0.3586, 0.6503], ["O", 0.8406, 0.6763, 0.9644], ["O", 0.1908, 0.8751, 0.7273], ["O", 0.8135, 0.6593, 0.6215], ["Nb", 0.6451, 0.5274, 0.7552], ["Nb", 0.3704, 0.9826, 0.6519], ["O", 0.8366, 0.175, 0.6226], ["O", 0.744, 0.1584, 0.9122], ["O", 0.6585, 0.8213, 0.6814]]}, "definitions": "The barrier for holes is the channel's valence edge less the insulator's, and that for electrons is the insulator's conduction edge less the channel's. By our own rule, the glass's valence edge passes over one filled level for every 20 anions, which in oxides usually puts it 0.2 to 0.7 eV under the highest, and with nitrogen can put it further. Its conduction edge passes over up to as many empty levels that are spread over fewer than ten atoms.", "run_times": ["r²SCAN and HSE06 on the channel's crystal (8 atoms): 8 s on 16 vCPUs (Intel Xeon).", "melt, quench and vibrations of the glass with PET-MAD, 6 runs (96 atoms): 883 to 2,058 s each on 4 vCPUs (AMD EPYC, Intel Xeon).", "r²SCAN relaxation of the glass in the DFT code, 6 runs (96 atoms): 120 to 1,867 s each on 16 vCPUs (AMD EPYC, Intel Xeon).", "levels of the glass in the DFT code, once with HSE06 and twice with dielectric-dependent PBE0, 6 runs (96 atoms): 196 to 707 s each on 16 vCPUs (AMD EPYC, Intel Xeon).", "melt and quench of the insulator on the channel with PET-MAD, 10 runs (270 atoms): 675 to 1,665 s each on 16 vCPUs (AMD EPYC, Intel Xeon).", "r²SCAN relaxation of the stack in the DFT code, 10 runs (366 atoms): 184 to 508 s each on 16 vCPUs (AMD EPYC, Intel Xeon)."]}